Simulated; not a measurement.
{"formula": "CaAl3", "space_group": "Pmmn", "property": "Bader charges", "method": {"name": "r²SCAN, with Bader's analysis of the density", "program": "our DFT code", "known_error": "In our tests on over 100 crystals, our DFT code's and VASP's mean charges of an element differed by 0.01 e in the median, and by about 0.3 e at most, in perchlorates, where our DFT code's match a calculation with all the electrons."}, "notes": ["Sites are numbered by element in the order of the structure's list, and are given only where an element's atoms differ by 0.05 e or more.", "A Bader charge is not an oxidation state: in a salt it's usually smaller, and in an alloy it also counts how the atoms share the space.", "Our own script averages the atoms' charges, and gives any maximum of the density on a bond between two like atoms of a non-metal or metalloid to those atoms.", "Electrons between the atoms, as in an electride, count as an atom's unless the density has a maximum there."], "structure": {"origin_choice": 2, "cell": {"a": 4.388, "b": 5.867, "c": 6.632}, "sites": [["Ca", "2a", 0.25, 0.25, 0.0837], ["Al", "2b", 0.25, 0.75, 0.2773], ["Al", "4e", 0.25, 0.508, 0.6307]], "relaxed_in": "r²SCAN", "starting_structure": "a calculated one from the Alexandria database"}, "values": {"mean_charges_e": {"Ca": 1.3, "Al": -0.43}, "charges_of_unlike_sites_e": {"Al1": -0.49, "Al2": -0.4}, "mean_basin_volumes_Å3": {"Ca": 15.1, "Al": 23.4}}, "ground_state": {"method": "r²SCAN", "program": "our DFT code", "energy_above_hull_meV_per_atom": 56, "magnetic_order": "none"}, "notes_on_the_results": {"notes": ["The remaining notes are on the crystal's structure and ground state.", "Another structure of this formula, one from Alexandria in space group P6_3/mmc, lies 44 meV per atom below the crystal."]}, "run_times": {"this_property": ["Our DFT code, r²SCAN single point with Bader charges (8 atoms, 480 k-points): 12 s on 4 vCPUs (Intel Xeon)."]}}